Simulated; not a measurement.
{"formula": "BaCdSn2F8", "space_group": "P2/m", "property": "band gap", "method": {"name": "HSE06, without phonons or spin–orbit coupling, but for the values that name the coupling", "program": "dft", "known_error": "In our tests on 31 oxides and halides of Zn, Cd, Ga, In, Ge, Sn or Sb, HSE06's gap was nearly always narrower than the measured one, by 0.55 eV on average."}, "notes": ["The change that spin–orbit coupling makes to the gap is from HSE06 made self-consistent with it.", "Coordinates of k are in the reciprocal axes of the conventional cell."], "caution": "The crystal's structure or ground state is in some doubt; see the notes after the results.", "values": {"band_gap_eV": 3.85, "gap_type": "indirect", "valence_top_at": "zone-boundary point k = (0.5, 0.5, 0)", "conduction_bottom_at": "Γ", "least_direct_gap_eV": 4.19, "least_direct_gap_at": "zone-boundary point k = (0.5, 0.5, 0)", "band_gap_with_spin_orbit_eV": 3.84, "least_direct_gap_with_spin_orbit_eV": 4.16}, "structure": {"cell": {"a": 6.123, "b": 4.236, "c": 7.585, "beta": 89.44}, "sites": [["Ba", "1a", 0, 0, 0], ["Cd", "1c", 0, 0, 0.5], ["Sn", "2n", 0.446, 0.5, 0.7267], ["F", "2m", 0.223, 0, 0.2873], ["F", "2m", 0.3109, 0, 0.7451], ["F", "2n", 0.1177, 0.5, 0.6372], ["F", "2n", 0.2766, 0.5, 0.9746]], "relaxed_in": "r²SCAN+rVV10", "starting_structure": "a calculated one from the Alexandria database"}, "ground_state": {"method": "r²SCAN+rVV10", "program": "dft", "energy_above_hull_meV_per_atom": 74, "band_gap_eV": 3.14, "band_gap_with_spin_orbit_eV": 3.12, "magnetic_order": "none"}, "notes_on_the_results": {"notes": ["The remaining notes are on the crystal's structure and ground state.", "The crystal's relaxation moved far from the starting structure."]}, "run_times": {"this_property": ["HSE06 single point with band energies, 2 runs (12 atoms): 7 s (18 k-points, bands at 1 k-point) and 13 s (45 k-points, bands at 7 k-points) on 16 vCPUs (Intel Xeon).", "HSE06+SOC single point with band energies (12 atoms, 18 k-points, bands at 1 k-point): 39 s on 16 vCPUs (Intel Xeon).", "Together these used 16 vCPU-minutes."]}}